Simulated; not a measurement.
{"formula": "BaMoTeO5F2", "space_group": "P2_1/c", "property": "relaxed structure and formation energy", "method": {"name": "r²SCAN", "program": "dft", "known_error": "On oxides and halides in our tests, it missed measured formation enthalpies by 0.07 eV per atom and volumes by 1% on average. Its competing phases and elements may have used any of our builds. Put on one zero, their energies agreed within 0.13 meV per atom in nine of ten, but about one magnetic run in fifty ended in another state."}, "notes": ["A learned potential took the relaxation's first steps, and DFT finished it. No distortion of lower symmetry was looked for, except any that an order of spins or orbitals brings, so the crystal may be unstable against one.", "The values with spin–orbit coupling rest on a further run, with no atom moved. All the others leave it out.", "The hull is built from a list of measured and predicted phases of these elements, in the same method. Most of those were relaxed by a learned potential and then loosely by DFT, which in a few left the potential's cell as it was.", "In our tests the cohesive energies of 22 transition metals missed by 0.4 eV per atom on average, and a compound carries its elements' errors in proportion.", "A label such as O1 counts that element's sites, in the structure's order.", "Our list of phases has no other structure of this formula, so none was compared.", "In a wide-gap oxide of Ti, V, Nb, Ta, Mo or W, the gap in r²SCAN is typically 0 to 15% below the measured edge of absorption, by our tests."], "structure": {"cell": {"a": 5.46, "b": 10.113, "c": 12.326, "beta": 115.94}, "sites": [["Ba", "4e", 0.0822, 0.0411, 0.346], ["Mo", "4e", 0.3833, 0.2383, 0.644], ["Te", "4e", 0.4311, 0.6136, 0.5688], ["O", "4e", 0.2771, 0.1008, 0.1481], ["O", "4e", 0.2874, 0.1634, 0.759], ["O", "4e", 0.2699, 0.7408, 0.765], ["O", "4e", 0.2898, 0.5155, 0.4054], ["O", "4e", 0.4062, 0.2483, 0.9862], ["F", "4e", 0.0099, 0.6718, 0.9746], ["F", "4e", 0.4175, 0.0336, 0.6016]], "relaxed_in": "r²SCAN", "before_relaxation": {"source": "a measured one from the Crystallography Open Database", "space_group": "P2_1/c", "cell": {"a": 5.428, "b": 10.131, "c": 12.319, "beta": 116.14}, "sites": [["Ba", "4e", 0.0831, 0.042, 0.3466], ["Mo", "4e", 0.3755, 0.2388, 0.6452], ["Te", "4e", 0.4372, 0.6158, 0.568], ["O", "4e", 0.267, 0.1015, 0.1481], ["O", "4e", 0.2763, 0.1656, 0.7602], ["O", "4e", 0.2771, 0.743, 0.7633], ["O", "4e", 0.2906, 0.5178, 0.4049], ["O", "4e", 0.4017, 0.2486, 0.9875], ["F", "4e", 0.0172, 0.6727, 0.975], ["F", "4e", 0.4147, 0.0343, 0.6048]]}}, "values": {"formation_energy_eV_per_atom": -2.433, "energy_above_hull_meV_per_atom": 0, "cohesive_energy_eV_per_atom": 5.02, "band_gap_eV": 3.03, "gap_is_direct": true, "least_direct_gap_eV": 3.03, "density_g_per_cm3": 5.2, "volume_Å3_per_atom": 15.3, "magnetic_order": "none", "formation_energy_with_spin_orbit_eV_per_atom": -2.427, "band_gap_with_spin_orbit_eV": 3.02, "least_direct_gap_with_spin_orbit_eV": 3.02, "dimensions_of_bonding": 3, "is_polar": false, "nearest_neighbours_Å": {"Mo–O": 1.73, "Te–O": 1.91, "Mo–F": 2.11, "Ba–F": 2.63}, "neighbours": {"Ba": "5 F at 2.63 to 3.16 Å and 6 O at 2.78 to 3.33 Å [1 more O at 3.52 Å]", "Mo": "4 O at 1.73 to 2.01 Å and 2 F at 2.11 and 2.16 Å [MoO₄F₂ octahedron, uneven bonds, angles 72 to 105°]", "Te": "4 O (1 at 1.91, 1 at 1.93 and 2 at 2.07 Å)", "O1": "1 Mo at 1.74 Å and 1 Ba at 3.12 Å", "O2 and O5": "1 Mo at 1.87 to 2.01 Å, 1 Te at 1.91 to 2.07 Å (Mo–O–Te 123 to 129°) and 1 Ba at 2.78 to 2.83 Å", "O3": "1 Mo at 1.73 Å and 2 Ba at 2.85 and 3.33 Å", "O4": "2 Te at 1.93 and 2.07 Å (103° apart) and 1 Ba at 2.88 Å", "F1": "1 Mo at 2.11 Å and 2 Ba at 2.80 Å", "F2": "1 Mo at 2.16 Å and 3 Ba (1 at 2.63, 1 at 2.87 and 1 at 3.16 Å)"}, "shortest_distances_of_other_pairs_Å": {"Ba–Mo": 3.84}, "lowest_mixture_of_other_formulas": [{"formula": "MoTe2O7", "space_group": "P2_1/c", "share_of_atoms": 0.5, "formation_energy_eV_per_atom": -1.471, "structure_is_from": "the Materials Project"}, {"formula": "Ba2MoO3F4", "space_group": "Cc", "share_of_atoms": 0.5, "formation_energy_eV_per_atom": -3.365, "structure_is_from": "the Materials Project"}], "energy_above_that_mixture_meV_per_atom": -15}, "measured": ["Measured at an unlisted temperature: a = 5.428 Å, b = 10.131 Å, c = 12.319 Å and β = 116.14° (Liang et al., Dalton Transactions, 2017; COD 7045076). The relaxed volume is 0.6% larger. In the measured cell, the relaxed fractional coordinates put every atom within 0.08 Å of its measured place.", "Measured: volume 15.20 Å³/atom (293 K, diffraction)."], "notes_on_the_results": {"notes": ["Its formula gives only the ratio of its atoms. Judged by their distances, some form Te2O6 groups.", "Through its 6 O and 5 F, Ba shares faces with 1 Ba and 2 Mo, edges with 1 Ba, 1 Mo and 1 Te, and corners with 4 Ba, 2 Mo and 2 Te. Through its 4 O and 2 F, Mo shares faces with 2 Ba, an edge with 1 Ba, and corners with 2 Ba and 2 Te. Through its 4 O, Te shares edges with 1 Ba and 1 Te, and corners with 2 Ba and 2 Mo.", "The formation energy is relative to bcc Ba, bcc Mo, trigonal Te, O₂ molecules and F₂ molecules.", "The relaxed crystal is itself among the listed phases, and the Materials Project or the COD lists a sample in its space group.", "No moments survive from a start with parallel spins.", "The band gap is direct, at the zone-boundary point k = (0.5, 0, 0). Here k is in the reciprocal axes of the conventional cell."]}, "run_times": {"relaxation_and_ground_state": ["The learned potential PET-MAD, first guess at the structure, which DFT may not use (40 atoms): 19 s on 4 vCPUs (AMD EPYC).", "r²SCAN single point, 2 runs (40 atoms): 19 s (16 k-points, spin-polarised) and 27 s (72 k-points) on 16 vCPUs (AMD EPYC).", "r²SCAN single point (40 atoms, 12 k-points): 19 s on 4 vCPUs (AMD EPYC).", "r²SCAN relaxation (40 atoms, 16 k-points, 9 steps): 28 s on 16 vCPUs (AMD EPYC).", "r²SCAN single point with band energies, 3 runs (40 atoms, 16 k-points): from 16 s (bands at 25 k-points) to 31 s (bands at 69 k-points) on 16 vCPUs (AMD EPYC), summing to 63 s.", "r²SCAN+SOC single point with band energies (40 atoms, 12 k-points, bands at 12 k-points): 64 s on 16 vCPUs (AMD EPYC).", "Together these used 56 vCPU-minutes."]}}